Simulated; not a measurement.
{"formula": "FeRh2", "space_group": "P-3m1", "property": "plasma frequency and Fermi velocity", "method": {"name": "r²SCAN", "program": "The DFT code and BoltzTraP2 26.3.1", "known_error": "In our tests on 28 metals, its plasma frequencies missed the measured ones by 13% in the median and were mostly too high, most of all in the magnets Fe and FeSn, at 1.7 and 2.6 times the measured."}, "notes": ["BoltzTraP2 interpolated the bands from 724 irreducible k-points. The sums over the Fermi surface are at 300 K, without spin–orbit coupling. The plasma frequency is Drude's, unscreened. All electrons are taken to have one mean free path λ, which isn't calculated. Correlations that make electrons heavier are left out.", "These are the figures of the magnetic order that is given, and can change much with that order.", "The remaining notes are on the crystal's structure and ground state.", "r²SCAN puts the magnetic metals Cr, Fe and Co too low in energy beside many of their compounds, so one that has been made can seem unstable, most of all where that element is among its competing phases.", "r²SCAN can give a metal moments that are too large, or that the real one lacks, and can choose the wrong order."], "caution": "The crystal's structure or ground state is in some doubt; see the notes after the results.", "structure": {"cell": {"a": 2.697, "c": 6.4}, "sites": [["Fe", "1a", 0, 0, 0], ["Rh", "2d", "1/3", "2/3", 0.3199]], "relaxed_in": "r²SCAN", "starting_structure": "a calculated one from the Alexandria database"}, "values": {"plasma_frequency_eV": 5.61, "rms_fermi_velocity_1e5_m_per_s": 3.81, "resistivity_times_mean_free_path_1e-16_ohm_m2": 6.82, "lowest_plasma_frequency_eV": 2.81, "highest_plasma_frequency_eV": 6.58, "resistivity_times_mean_free_path_along_best_axis_1e-16_ohm_m2": 5.23, "resistivity_times_mean_free_path_along_worst_axis_1e-16_ohm_m2": 17.4}, "ground_state": {"method": "r²SCAN", "program": "dft", "energy_above_hull_meV_per_atom": 108, "magnetic_order": "antiferromagnetic"}, "notes_on_the_results": {"notes": ["The plasma frequency is 6.58 eV in the ab plane and 2.81 along c, with a root mean square of 5.61. On their own k-mesh, these sums have 1.12 states per eV and atom at the Fermi level.", "The resistivity times λ is 5.23 × 10⁻¹⁶ Ω m² in the ab plane and 17.4 along c, with a harmonic mean of 6.82.", "The remaining notes are on the crystal's structure and ground state.", "Another structure of this formula, one from Alexandria in space group Cmmm, lies 48 meV per atom below the crystal."]}, "run_times": {"this_property": ["r²SCAN single point with band energies, 6 runs (6 atoms, 1,296 k-points, spin-polarised): from 12 s (bands at 362 k-points) to 26 s (bands at 320 k-points) on 16 vCPUs (Intel Xeon), summing to 2.1 min.", "BoltzTraP2, band interpolation and Boltzmann transport, 3 runs (6 atoms): from 25 s (26 bands, 101 irreducible k-points) to 27 s (26 bands, 724 irreducible k-points) on 4 vCPUs (AMD EPYC), summing to 79 s.", "Together these used 39 vCPU-minutes."]}}